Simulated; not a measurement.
{"series": "Ti_W in monolayer WSe₂", "what_changes": "the biaxial strain", "about": "These values are gathered from the members' own records, and the series may have further members that aren't given here. A pair of members is compared in the methods that have both. The methods disagree on it if two put it in opposite orders, each by more than any stated margin, and it's otherwise too close to tell if one is within that margin. Signs are counted likewise. A percentage is null where the mean size is within the margin. Agreement between methods doesn't show that they're right.", "quantities": [{"quantity": "the neutral defect's formation energy, with every element from its own phase, in eV", "methods_and_checks": ["Plane-wave DFT, of single defects or pairs in free-standing monolayers, in cells of 72 to 252 sites at Γ, with no spin–orbit coupling. Each charge's lowest shape and spin was searched for, and charged cells are corrected to a lone defect. HSE06, r²SCAN+rVV10 and rev-vdW-DF2 are relaxed on their own lattices. The screened hybrid, whose exact exchange follows the sheet's screening, is a single point on HSE06's structure. X_Y is X on a site of Y, v a vacancy, ad an adatom and i an interstitial. The levels missed their lab check, by about 15% of the gap against 12 that were measured on substrates, and ordered those no better than chance. HSE06's type of doping was right in 24 of 26 cases. No formation energy was checked against a measurement."], "members": [{"member": "-2%", "HSE06": -0.46, "r²SCAN+rVV10": -0.68, "rev-vdW-DF2": -0.54}, {"member": "0%", "HSE06": -0.68, "r²SCAN+rVV10": -0.89, "rev-vdW-DF2": -0.66}, {"member": "+2%", "HSE06": -0.92, "r²SCAN+rVV10": -1.12, "rev-vdW-DF2": -0.86}, {"member": "+4%", "HSE06": -1.2, "r²SCAN+rVV10": -1.43, "rev-vdW-DF2": -1.17}], "agreement": {"margin": 0.1, "all methods": {"on_each_member's_sign": {"agree": 4, "disagree": 0}, "on_each_pair's_order": {"agree": 6, "disagree": 0}}, "r²SCAN+rVV10 against HSE06": {"on_each_member's_sign": {"agree": 4, "disagree": 0}, "on_each_pair's_order": {"agree": 6, "disagree": 0}, "mean_difference": -0.215, "mean_absolute_difference_as_percent_of_the_mean_size": 26.4, "mean_absolute_difference_in_changes_between_members_as_percent_of_their_mean_size": 4.1}, "rev-vdW-DF2 against HSE06": {"on_each_member's_sign": {"agree": 4, "disagree": 0}, "on_each_pair's_order": {"agree": 6, "disagree": 0}, "mean_difference": 0.0075, "mean_absolute_difference_as_percent_of_the_mean_size": 5.8, "mean_absolute_difference_in_changes_between_members_as_percent_of_their_mean_size": 17.5}}}, {"quantity": "the (+1/0) level, in eV above the middle of each method's own gap", "methods_and_checks": ["Plane-wave DFT, of single defects or pairs in free-standing monolayers, in cells of 72 to 252 sites at Γ, with no spin–orbit coupling. Each charge's lowest shape and spin was searched for, and charged cells are corrected to a lone defect. HSE06, r²SCAN+rVV10 and rev-vdW-DF2 are relaxed on their own lattices. The screened hybrid, whose exact exchange follows the sheet's screening, is a single point on HSE06's structure. X_Y is X on a site of Y, v a vacancy, ad an adatom and i an interstitial. The levels missed their lab check, by about 15% of the gap against 12 that were measured on substrates, and ordered those no better than chance. HSE06's type of doping was right in 24 of 26 cases. No formation energy was checked against a measurement."], "members": [{"member": "-2%", "note": "HSE06's gap is 2.15 eV.", "HSE06": -1.18, "screened hybrid": -1.15, "r²SCAN+rVV10": -1.09, "rev-vdW-DF2": -1.07}, {"member": "0%", "note": "HSE06's gap is 2.08 eV.", "HSE06": -1.12, "screened hybrid": -1.09, "r²SCAN+rVV10": -1.02, "rev-vdW-DF2": -1.01}, {"member": "+2%", "note": "HSE06's gap is 1.79 eV.", "HSE06": -0.96, "screened hybrid": -0.93, "r²SCAN+rVV10": -0.88, "rev-vdW-DF2": -0.87}, {"member": "+4%", "note": "HSE06's gap is 1.49 eV.", "HSE06": -0.84, "screened hybrid": -0.83, "r²SCAN+rVV10": -0.83, "rev-vdW-DF2": -0.82}], "agreement": {"margin": 0.1, "all methods": {"on_each_member's_sign": {"agree": 4, "disagree": 0}, "on_each_pair's_order": {"agree": 4, "disagree": 0, "too_close_to_tell": 2}}, "screened hybrid against HSE06": {"on_each_member's_sign": {"agree": 4, "disagree": 0}, "on_each_pair's_order": {"agree": 4, "disagree": 0, "too_close_to_tell": 2}, "mean_difference": 0.025, "mean_absolute_difference_as_percent_of_the_mean_size": 2.4, "mean_absolute_difference_in_changes_between_members_as_percent_of_their_mean_size": 5.1}, "r²SCAN+rVV10 against HSE06": {"on_each_member's_sign": {"agree": 4, "disagree": 0}, "on_each_pair's_order": {"agree": 4, "disagree": 0, "too_close_to_tell": 2}, "mean_difference": 0.07, "mean_absolute_difference_as_percent_of_the_mean_size": 6.8, "mean_absolute_difference_in_changes_between_members_as_percent_of_their_mean_size": 23.7}, "rev-vdW-DF2 against HSE06": {"on_each_member's_sign": {"agree": 4, "disagree": 0}, "on_each_pair's_order": {"agree": 4, "disagree": 0, "too_close_to_tell": 2}, "mean_difference": 0.0825, "mean_absolute_difference_as_percent_of_the_mean_size": 8.0, "mean_absolute_difference_in_changes_between_members_as_percent_of_their_mean_size": 24.6}}}, {"quantity": "the (0/-1) level, in eV above the middle of each method's own gap", "methods_and_checks": ["Plane-wave DFT, of single defects or pairs in free-standing monolayers, in cells of 72 to 252 sites at Γ, with no spin–orbit coupling. Each charge's lowest shape and spin was searched for, and charged cells are corrected to a lone defect. HSE06, r²SCAN+rVV10 and rev-vdW-DF2 are relaxed on their own lattices. The screened hybrid, whose exact exchange follows the sheet's screening, is a single point on HSE06's structure. X_Y is X on a site of Y, v a vacancy, ad an adatom and i an interstitial. The levels missed their lab check, by about 15% of the gap against 12 that were measured on substrates, and ordered those no better than chance. HSE06's type of doping was right in 24 of 26 cases. No formation energy was checked against a measurement."], "members": [{"member": "-2%", "note": "HSE06's gap is 2.15 eV.", "HSE06": -0.35, "screened hybrid": -0.33, "r²SCAN+rVV10": -0.29, "rev-vdW-DF2": -0.23}, {"member": "0%", "note": "HSE06's gap is 2.08 eV.", "HSE06": -0.28, "screened hybrid": -0.25, "r²SCAN+rVV10": -0.22, "rev-vdW-DF2": -0.25}, {"member": "+2%", "note": "HSE06's gap is 1.79 eV.", "HSE06": -0.11, "screened hybrid": -0.1, "r²SCAN+rVV10": -0.09, "rev-vdW-DF2": -0.13}, {"member": "+4%", "note": "HSE06's gap is 1.49 eV.", "HSE06": 0.01, "screened hybrid": 0.0, "r²SCAN+rVV10": 0.0, "rev-vdW-DF2": 0.01}], "agreement": {"margin": 0.1, "all methods": {"on_each_member's_sign": {"agree": 2, "disagree": 0, "too_close_to_tell": 2}, "on_each_pair's_order": {"agree": 3, "disagree": 0, "too_close_to_tell": 3}}, "screened hybrid against HSE06": {"on_each_member's_sign": {"agree": 2, "disagree": 0, "too_close_to_tell": 2}, "on_each_pair's_order": {"agree": 4, "disagree": 0, "too_close_to_tell": 2}, "mean_difference": 0.0125, "mean_absolute_difference_as_percent_of_the_mean_size": 9.3, "mean_absolute_difference_in_changes_between_members_as_percent_of_their_mean_size": 10.4}, "r²SCAN+rVV10 against HSE06": {"on_each_member's_sign": {"agree": 2, "disagree": 0, "too_close_to_tell": 2}, "on_each_pair's_order": {"agree": 4, "disagree": 0, "too_close_to_tell": 2}, "mean_difference": 0.0325, "mean_absolute_difference_as_percent_of_the_mean_size": 20.0, "mean_absolute_difference_in_changes_between_members_as_percent_of_their_mean_size": 20.0}, "rev-vdW-DF2 against HSE06": {"on_each_member's_sign": {"agree": 3, "disagree": 0, "too_close_to_tell": 1}, "on_each_pair's_order": {"agree": 4, "disagree": 0, "too_close_to_tell": 2}, "mean_difference": 0.0325, "mean_absolute_difference_as_percent_of_the_mean_size": 22.7, "mean_absolute_difference_in_changes_between_members_as_percent_of_their_mean_size": 36.0}}}]}